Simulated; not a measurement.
{"formula": "Na3AcSc2Te6", "space_group": "C2/m", "property": "electric field gradients and quadrupole couplings", "method": {"name": "r²SCAN+rVV10", "program": "dft", "known_error": "In our tests on 74 crystals, 83 quadrupole couplings of various elements lay typically 10% from the measured ones, and within 25% four times in five, though small ones can be far off."}, "notes": ["The gradients are for atoms at rest. Vzz is the tensor's principal value of largest size. A coupling is the size of eQVzz/h, for the isotope's tabulated quadrupole moment Q (Stone, IAEA, INDC(NDS)-0833, 2021). A site's number counts its element's sites in the structure's order.", "Spin–orbit coupling is left out, which can move the gradients at and beside Te. In our tests it moved some heavy elements' by next to nothing, and Bi's in Bi₂Se₃ by over half.", "We haven't compared a gradient at Ac with measurement, so the known error doesn't cover it.", "The remaining notes are on the crystal's structure and ground state.", "The gap in r²SCAN+rVV10 is typically 20 to 30% too narrow, by our tests.", "With spin–orbit coupling a gap in r²SCAN+rVV10 is usually too narrow, so it needn't be nearer the real one than the gap without."], "values": {"sites": {"Na1": {"Vzz_1e21_V_per_m2": -0.7, "asymmetry": 0.11, "Vzz_axis": "towards a neighbouring Te", "isotope": "23Na", "quadrupole_coupling_size_MHz": 1.75, "highest_NQR_line_MHz": 0.876}, "Na2": {"Vzz_1e21_V_per_m2": 0.4, "asymmetry": 0.32, "Vzz_axis": "towards a neighbouring Te", "isotope": "23Na", "quadrupole_coupling_size_MHz": 1.0, "highest_NQR_line_MHz": 0.51}, "Sc": {"Vzz_1e21_V_per_m2": -0.25, "asymmetry": 0.27, "isotope": "45Sc", "quadrupole_coupling_size_MHz": 1.31, "highest_NQR_line_MHz": 0.278}, "Ac": {"Vzz_1e21_V_per_m2": 6.54, "asymmetry": 0.12}, "Te1": {"Vzz_1e21_V_per_m2": -8.52, "asymmetry": 0.08}, "Te2": {"Vzz_1e21_V_per_m2": -7.89, "asymmetry": 0.23}}}, "structure": {"cell": {"a": 7.621, "b": 13.226, "c": 7.855, "beta": 109.28}, "sites": [["Na", "2a", 0, 0, 0], ["Na", "4g", 0, 0.343, 0], ["Sc", "4h", 0, 0.1685, 0.5], ["Ac", "2d", 0, 0.5, 0.5], ["Te", "4i", 0.214, 0, 0.7307], ["Te", "8j", 0.2394, 0.1819, 0.268]], "relaxed_in": "r²SCAN+rVV10", "starting_structure": "a calculated one from the Alexandria database"}, "ground_state": {"method": "r²SCAN+rVV10", "program": "dft", "energy_above_hull_meV_per_atom": 29, "magnetic_order": "none"}, "run_times": {"this_property": ["r²SCAN+rVV10 single point with electric field gradients (12 atoms, 108 k-points): 21 s on 16 vCPUs (Intel Xeon)."]}}